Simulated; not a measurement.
{"formula": "Y3Ga5O12", "space_group": "Ia-3d", "property": "doping limits", "method": {"name": "r²SCAN supercells of the charged native defects, at one k-point, corrected for their size, and set against HSE06's band edges", "program": "VASP 6.6.1, with our DFT code for the band edges and the permittivity, and pydefect 0.10.1 for the correction", "known_error": "Where two crystals' limits differed by 0.75 eV or more, the one with the lower value had reached the higher measured carrier density in 26 of 26 p-type pairs, mostly against three oxides, and 36 of 47 n-type ones, and in wide gaps the limits can be too hopeful by 0.7 eV or more."}, "notes": ["The limits are from vacancies of Y, Ga and O; interstitial Y, Ga and O; the antisites O on Y, O on Ga, Y on O, Ga on O and Ga on Y. Net charges are in brackets, with any spin. With its electrons paired, each is taken at its usual charges, or, if it has none, at growing charges of both signs, up to one that is too great for it, and beyond 4 only as far as its ions' full charges lead. Unpaired electrons are tried where one of those states has a level for them. A listed state needn't be the defect's stable one anywhere in the gap, and at a high charge may include carriers that the host traps beside it. The supercell has 80 atoms, and its images lie 10.6 Å apart. There, at one mean-value k-point, away from Γ, VASP relaxed 88 defect structures with PBEsol, and then, with r²SCAN, each defect's best at each charge that it held. A relaxation stops, often at its first step in the second functional, once it is predicted to gain under 4 meV more in the first or 8 meV in the second, and that gain is counted. One that runs out of steps may have up to 50 meV left. The size correction (after Kumagai and Oba) uses a static permittivity of 12.5.", "A limit is the Fermi level at which the first of these native defects costs nothing, and says nothing of whether a dopant dissolves or is shallow.", "The remaining notes are on the crystal's structure and ground state.", "The gap in r²SCAN is typically 20 to 30% too narrow, by our tests."], "caution": "Some of these results are doubtful; see the notes after them.", "values": {"host_band_gap_eV": 5.35, "p_type_limit_above_valence_band_eV": 0.99, "n_type_limit_below_conduction_band_eV": 0.06, "growth_for_these_limits": "the best for each doping"}, "structure": {"cell": {"a": 12.282}, "sites": [["Y", "24c", 0.125, 0, 0.25], ["Ga", "16a", 0, 0, 0], ["Ga", "24d", 0.375, 0, 0.25], ["O", "96h", 0.0276, 0.0552, 0.6499]], "relaxed_in": "r²SCAN", "starting_structure": "a measured one from the Crystallography Open Database"}, "ground_state": {"method": "r²SCAN", "program": "our DFT code", "energy_above_hull_meV_per_atom": 0, "magnetic_order": "none"}, "notes_on_the_results": {"notes": ["Aligned by the mean electrostatic potential, HSE06's valence-band top lies 0.77 eV below r²SCAN's, and its conduction-band bottom 0.32 eV above r²SCAN's, whose gap is 4.25 eV with the supercell's settings. The chemical potentials are bounded by the crystal's competing phases, calculated in our DFT code with r²SCAN at 0 K, and by O₂ at 1000 K and 1 bar, with free energies from CODATA and the NIST-JANAF tables. Any lower form of its own formula is ignored.", "p-type limit: 0.99 eV, counted from the valence-band top into the gap. With the Fermi level there, the O vacancy (2+) costs nothing. This is in the growth that favours p-type doping most, with chemical potentials, counted from the elements at 0 K, of −8.45 eV for Y, −3.57 eV for Ga and −1.10 eV for O, in equilibrium with O₂ gas at 1000 K and 1 bar and solid Ga₂O₃ from the Materials Project.", "In that growth, with the Fermi level at the valence-band top, the formation energies, in the order in which the donors would pin it, are −1.98 eV for the O vacancy (2+), −2.48 eV for interstitial Ga (3+), −3.75 eV for Ga on O (5+), −2.45 eV for Y on O (5+), −1.17 eV for Ga on O (4+, spin 1/2), 0.15 eV for interstitial Y (3+), 0.26 eV for Ga on O (3+), 0.54 eV for Y on O (4+, spin 1/2), 1.58 eV for interstitial Ga (2+, spin 1/2), 0.82 eV for the O vacancy (+, spin 1/2), 3.30 eV for Y on O (3+), 3.72 eV for O on Ga (2+, spin 1/2), 3.98 eV for Ga on O (2+, spin 1/2), 4.35 eV for interstitial Y (2+, spin 1/2), 6.36 eV for O on Y (2+, spin 3/2), 7.22 eV for Y on O (2+, spin 1/2), 5.03 eV for O on Ga (+), 5.34 eV for interstitial Ga (+), 7.06 eV for O on Y (+, spin 1), 7.52 eV for Ga on O (+) and 11.05 eV for Y on O (+). Around the O vacancy (2+), its 2 nearest Ga (at first 1.84 to 1.99 Å away) move by 0.2 to 0.5 Å outwards.", "n-type limit: 0.06 eV, counted from the conduction-band bottom into the gap. With the Fermi level there, the Ga vacancy (3−) costs nothing. The mean of this limit and that from DD-RSH-CAM's edge is too near zero to tell whether n-type doping is hindered. This is in the growth that favours n-type doping most, with chemical potentials, counted from the elements at 0 K, of −4.20 eV for Y, 0.00 eV for Ga and −3.65 eV for O, in equilibrium with elemental Ga and solid Y₃GaO₆ from the Materials Project.", "In that growth, with the Fermi level at the conduction-band bottom, the formation energies, in the order in which the acceptors would pin it, are −0.18 eV for the Ga vacancy (3−), 0.02 eV for the Y vacancy (3−), 2.95 eV for O on Y (5−), 1.21 eV for Ga on Y (2−), 4.10 eV for O on Ga (5−), 1.79 eV for interstitial O (2−), 4.38 eV for O on Y (4−, spin 1/2), 5.50 eV for O on Ga (4−, spin 1/2), 2.84 eV for the Ga vacancy (2−, spin 1/2), 3.36 eV for the Y vacancy (2−, spin 1/2), 5.08 eV for O on Ga (3−), 5.17 eV for Ga on O (3−), 5.50 eV for O on Y (3−), 2.10 eV for Ga on Y (−, spin 1/2), 5.12 eV for Ga on O (2−, spin 1/2), 7.07 eV for O on Ga (2−, spin 1/2), 3.80 eV for interstitial O (−, spin 1/2), 7.78 eV for O on Y (2−, spin 1/2), 4.67 eV for Ga on O (−), 9.63 eV for O on Ga (−), 9.93 eV for Y on O (−) and 11.10 eV for O on Y (−). Where a defect costs more at a greater charge, by these energies it never takes that charge with the Fermi level in the gap. Around the Ga vacancy (3−), its 4 nearest O (at first 1.84 Å away) move about 0.2 Å outwards.", "HSE06 often falls short in a gap this wide. DD-RSH-CAM, a hybrid whose exact exchange follows the crystal's screening in r²SCAN, puts the band edges 6.8 eV apart, by our DFT code and without spin–orbit coupling. In oxides that is often 0.5 eV or more too wide. With its edges in place of HSE06's, the same defects would give a p-type limit of 2.06 eV and an n-type limit of 0.44 eV. In our tests on four oxides and nitrides, published n-type limits lay within about 0.2 eV of DD-RSH-CAM's, and three p-type ones between the two hybrids'.", "O on Y (3+) and O on Ga (3+) are left out, since each doesn't hold that charge here, and takes electrons from the valence band or from distant atoms. Y on O (3−) and Y on O (2−) are left out, since each doesn't hold that charge here, and gives electrons to the conduction band or to distant atoms. Whether a defect holds a charge was tested only in PBEsol or r²SCAN, so a state that is left out might be held with the Fermi level between r²SCAN's band edge and HSE06's. The n-type limit lies beyond r²SCAN's own band edge, so such a state could pin the Fermi level sooner."]}, "run_times": {"this_property": ["Our DFT code, r²SCAN single point (80 atoms, 3×3×3 k-mesh): 10 s on 16 vCPUs (AMD EPYC).", "Our DFT code, HSE06 single point (80 atoms, 2×2×2 k-mesh): 2.6 min on 32 vCPUs (AMD EPYC).", "Our DFT code, r²SCAN single point with band energies (80 atoms, 3×3×3 k-mesh, bands at 4 k-points): 16 s on 16 vCPUs (AMD EPYC).", "Our DFT code, r²SCAN DFPT Γ-point phonons, permittivity and Born charges with their ground state (80 atoms, 3×3×3 k-mesh, further k-points of its own for the field's response): 7.0 min on 16 vCPUs (AMD EPYC).", "pydefect, finite-size charge corrections, 134 runs: 2 to 4 s each on 4 vCPUs, summing to 5.3 min.", "Our DFT code, r²SCAN DFPT permittivity and Born charges with their ground state (80 atoms, 3×3×3 k-mesh, further k-points of its own for the field's response): 5 s on one H100 GPU.", "Our DFT code, RPA@r²SCAN dielectric matrix at one q-point with its ground state (80 atoms, 1 k-point, 3,864 empty bands, 100 eV screening cutoff): 6.0 min on 16 vCPUs (AMD EPYC).", "Our DFT code, DD-RSH-CAM single point (80 atoms, 2×2×2 k-mesh): 4.6 min on 32 vCPUs (AMD EPYC).", "Its runs, timed or not, include those on the perfect crystal, and any on an element, but not those behind its hull of competing phases."]}}